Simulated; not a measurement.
{"formula": "KNa4CuO2S", "space_group": "P4/mmm", "property": "spin–orbit splittings at the band edges", "method": {"name": "r²SCAN with spin–orbit coupling", "program": "dft", "known_error": "In our tests on 11 semiconductors with no atom heavier than tellurium, r²SCAN's split-off energies were typically 5% under the measured ones (in Carrier and Wei, arXiv:cond-mat/0403409), while its gaps are usually too narrow, and its spin splittings have had only one test against measurement (Sakano et al., arXiv:1205.3005)."}, "notes": ["The bands, and so the gap, were made self-consistent with spin–orbit coupling, with no atom moved.", "The crystal has an inversion, which with time reversal keeps every level twofold, so no band's spins are split.", "The remaining notes are on the crystal's structure and ground state.", "r²SCAN binds monovalent Cu in oxides too weakly against divalent Cu and the metal, by about 0.1 eV for each Cu atom in our test against measurement. So it makes Cu₂O unstable against CuO and Cu, though the real one is stable.", "r²SCAN puts Cu's and Ag's filled d levels too high, so such a compound's gap is typically 0.6 to 1.1 eV too narrow, and can close."], "structure": {"cell": {"a": 4.547, "c": 8.668}, "sites": [["K", "1a", 0, 0, 0], ["Na", "4i", 0, 0.5, 0.2484], ["Cu", "1b", 0, 0, 0.5], ["O", "2g", 0, 0, 0.2945], ["S", "1c", 0.5, 0.5, 0]], "relaxed_in": "r²SCAN", "starting_structure": "a calculated one from the Open Quantum Materials Database"}, "values": {"r²SCAN_gap_without_the_coupling_eV": 2.01, "r²SCAN_gap_with_the_coupling_eV": 1.97, "valence_top_at": "Z", "conduction_bottom_at": "Γ", "valence_spin_splitting_meV": 0, "valence_spin_splitting_coefficient_α_eV_Å": 0, "conduction_spin_splitting_meV": 0, "conduction_spin_splitting_coefficient_α_eV_Å": 0}, "ground_state": {"method": "r²SCAN", "program": "dft", "energy_above_hull_meV_per_atom": 24, "magnetic_order": "none"}, "notes_on_the_results": {"notes": ["Without the coupling, neither edge is a threefold level that lies clear of the other bands, so no split-off energy is given."]}, "run_times": {"this_property": ["r²SCAN+SOC single point with band energies (9 atoms, 75 k-points, with a search for the band edges over many further k-points): 10 s on 16 vCPUs (Intel Xeon)."]}}